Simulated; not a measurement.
{"formula": "Co2As2O7", "space_group": "P1", "property": "band gap and magnetic moments under pressure", "method": {"name": "r²SCAN+U (U = 2.3 eV on Co), from cells of slightly less and more volume with the shape and atoms relaxed, at 0 K", "program": "dft", "known_error": "In our tests of r²SCAN on nine mostly stiff crystals without moments, the gap's dE/d ln V was on average 1.0 eV from the measured one and its dE/dP 7 meV per GPa, though a soft crystal's error per GPa can be many times that, and those tests say nothing of a magnet's slopes."}, "notes": ["The remaining notes are on the crystal's structure and ground state.", "The crystal's structure is within 0.1 Å of space group P-1.", "In our tests on oxides, the gap in r²SCAN with a U missed measured ones by 0.5 eV on average, and was about as often too wide as too narrow.", "r²SCAN+U can choose the wrong magnetic order, or give one to a crystal that really has none."], "caution": "Some of these results are doubtful; see the notes after them.", "values": {"gap_slope_with_pressure_meV_per_GPa": null, "gap_slope_with_log_volume_eV": null, "least_direct_gap_slope_with_log_volume_eV": null, "log_moment_slope_with_log_volume": null, "hydrostatic_bulk_modulus_GPa": null}, "structure": {"cell": {"a": 6.548, "b": 6.721, "c": 6.724, "alpha": 78.94, "beta": 70.34, "gamma": 70.32}, "sites": [["Co", "1a", 0, 0, 0], ["Co", "1a", 0.0049, 0.6166, 0.3827], ["Co", "1a", 0.5, 0.5014, 0.4991], ["Co", "1a", 0.5081, 0.1153, 0.8823], ["As", "1a", 0.0416, 0.5021, 0.8949], ["As", "1a", 0.4775, 0.6001, 0.9869], ["As", "1a", 0.5199, 0.0171, 0.3961], ["As", "1a", 0.9573, 0.1159, 0.4892], ["O", "1a", 0.0144, 0.6755, 0.0595], ["O", "1a", 0.1292, 0.5782, 0.6345], ["O", "1a", 0.1432, 0.2421, 0.9674], ["O", "1a", 0.2313, 0.1154, 0.463], ["O", "1a", 0.3708, 0.5368, 0.2468], ["O", "1a", 0.3862, 0.8592, 0.9157], ["O", "1a", 0.4457, 0.4493, 0.8316], ["O", "1a", 0.5613, 0.165, 0.5475], ["O", "1a", 0.6125, 0.7577, 0.4642], ["O", "1a", 0.6276, 0.0769, 0.1359], ["O", "1a", 0.7661, 0.5044, 0.9287], ["O", "1a", 0.8574, 0.3767, 0.4186], ["O", "1a", 0.8692, 0.0427, 0.7507], ["O", "1a", 0.991, 0.9415, 0.3229]], "relaxed_in": "r²SCAN+U (U = 2.3 eV on Co)", "starting_structure": "a calculated one from the Materials Project"}, "ground_state": {"method": "r²SCAN+U", "program": "dft", "energy_above_hull_meV_per_atom": 20, "band_gap_eV": 2.84, "magnetic_order": "antiferromagnetic"}, "notes_on_the_results": {"notes": ["Under pressure the structure rearranges, with atoms moving by up to 0.29 Å, so the numbers that follow may be far off, and don't count as results. With 2% less and more volume (steps of 0.02 in ln V), and the shape and atoms relaxed, in the same magnetic order, the pressure changes by +2.18 and −1.84 GPa, which is a bulk modulus of 101 GPa. Each 1% of volume changes a by 0.65%, b by 0.13% and c by 0.11%, and the angles too. The r²SCAN+U gap changes by +3 meV when squeezed and by +7 meV when stretched. Those make no single slope. The squeezed side alone gives a dE/d ln V of −0.17 eV and the stretched side 0.36, and neither counts as a result. The least direct gap changes by +16 meV when squeezed and by +17 meV when stretched. Those make no single slope. The squeezed side alone gives a dE/d ln V of −0.81 eV and the stretched side 0.84, and neither counts as a result. The integral of the spin density's size, which is 0.53 μB per atom, changes by −0.11% when squeezed and by +0.11% when stretched, so d ln m/d ln V is 0.06.", "Its elastic constants didn't settle whether the structure is mechanically stable, and these results are for it with its symmetry kept.", "The remaining notes are on the crystal's structure and ground state.", "Another structure of this formula, a measured one (COD 2104872) in space group P-1 too but with its atoms arranged differently, lies 6 meV per atom below the crystal."]}, "run_times": {"this_property": ["r²SCAN+U relaxation in a fixed cell, 11 runs (44 atoms, 72 k-points, spin-polarised): from 5.8 min (2 steps) to 23 min (7 steps) on 16 vCPUs (Intel Xeon), summing to 3.0 h.", "r²SCAN+U single point with band energies, 3 runs (44 atoms, 72 k-points, bands at 37 k-points, spin-polarised): 79 s to 5.3 min each on 16 vCPUs (Intel Xeon), summing to 10 min.", "Together these used 51 vCPU-hours."]}}